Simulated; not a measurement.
{"formula": "Er6NiI10", "space_group": "P-1", "property": "refractive index and optical absorption", "method": {"name": "r²SCAN+rVV10 by independent particles, moved to HSE06's gap, without excitons, local fields, phonons or spin–orbit coupling", "program": "our DFT code"}, "notes": ["If p, d or f levels of I form a band edge, spin–orbit coupling mixes them, which can brighten a weak or forbidden transition, though not one that parity forbids. The 4f electrons of Er are held in the core, so every transition from or to them is missing, and the real crystal can absorb light below these onsets.", "The onsets share the error of HSE06's gap. In our tests on eight compounds of Cr, Fe, Co or Ni without moments, HSE06's gap was always wider than the measured one, by 0.5 to 2.3 eV, about as much as it lay above plain r²SCAN's.", "Coordinates of k are in the reciprocal axes of the conventional cell.", "The remaining notes are on the crystal's structure and ground state.", "Er is calculated as trivalent, with its 4f electrons held in the core, so their moment and levels are left out. Its PAW file is pslibrary's, regenerated with an added f projector that was set by agreement with VASP.", "The ground state's values with spin–orbit coupling are our DFT code's without it, plus the changes that VASP finds in r²SCAN, since our DFT code can't add it with our PAW files that hold 4f electrons in the core."], "caution": "Some of these results are doubtful; see the notes after them.", "structure": {"cell": {"a": 7.492, "b": 9.408, "c": 9.416, "alpha": 107.38, "beta": 97.07, "gamma": 104.99}, "sites": [["Er", "2i", 0.0286, 0.7184, 0.9153], ["Er", "2i", 0.1114, 0.0388, 0.7622], ["Er", "2i", 0.3432, 0.1226, 0.1625], ["Ni", "1a", 0, 0, 0], ["I", "2i", 0.0874, 0.3745, 0.8147], ["I", "2i", 0.2182, 0.7359, 0.6456], ["I", "2i", 0.2671, 0.0907, 0.4681], ["I", "2i", 0.3612, 0.4596, 0.277], ["I", "2i", 0.452, 0.8103, 0.0948]], "relaxed_in": "r²SCAN+rVV10", "starting_structure": "a calculated one from the Materials Project"}, "values": {"refractive_index_at_long_wavelengths": 2.68, "electronic_permittivity": 7.2, "refractive_index_at_589_nm": 1.97, "refractive_index_at_589_nm_by_polarisation": {"at 49° from c": 1.88, "another way at 49° from c": 1.92, "at 39° from a": 2.13}, "birefringence_at_long_wavelengths": 0.12, "birefringence_at_589_nm": 0.248, "abbe_number": null, "onset_of_direct_absorption_at_1_per_μm_eV": 1.16, "onset_above_band_gap_eV": 0.16, "onset_of_direct_absorption_at_10_per_μm_eV": 1.37, "direct_absorption_at_589_nm_per_μm": 13, "efficiency_of_an_ideal_solar_cell_0.5_μm_thick_by_direct_absorption_percent": 27.1}, "ground_state": {"method": "r²SCAN+rVV10", "program": "our DFT code", "energy_above_hull_meV_per_atom": 0, "magnetic_order_without_4f_moments": "none"}, "notes_on_the_results": {"notes": ["Every transition is moved up by 0.30 eV, which makes the least direct gap 1.13 eV, as in HSE06. The band gap in HSE06 is 1.00 eV, and without phonons nothing is absorbed between the two.", "The transition across r²SCAN+rVV10's least direct gap, at the zone-boundary point k = (0, 0, 0.5), is weak: its Kane energy 2|p|²/m is 0.13 eV, as a mean over polarisations. The first transition at that point whose mean Kane energy is 1 eV or more lies 3.01 eV higher.", "The polarisations' onsets lie close together: their spread, from where one reaches 1 per μm to where all do, is 0.06 eV.", "Up to 8 eV, the mean ε₂, smoothed, has peaks of 6.3 at 1.5 eV, 2.5 at 3.3 eV, 5.8 at 4.8 eV and 6.9 at 7.4 eV.", "Light of 589 nm lies above the direct gap, so the index there is the real part of a complex one, which we haven't tested and which can change fast with the wavelength. The mean index rises by 0.4446 from 656 to 486 nm, for an Abbe number of 2.1, which doesn't count, since the crystal absorbs at or near those wavelengths.", "Sunlight (AM1.5G) offers 48.3 mA/cm² above the band gap of 1.00 eV, of which a film 500 nm thick on a mirror, with no reflection at its front, absorbs 41.7 by direct transitions. With only the radiative loss of a perfect absorber with that gap, a film's efficiency would be 27.1%.", "The remaining notes are on the crystal's structure and ground state.", "At its size, the gap in r²SCAN+rVV10 is typically 20 to 40% too narrow, by our tests, and can be under half the real one."], "on_the_method": {"known_error": "We have no test with 4f electrons held in the core, and in our tests on 54 other crystals with direct gaps over 1.2 eV, it missed the refractive index measured below the gap by 3% on average."}}, "run_times": {"this_property": ["Our DFT code, HSE06 single point with band energies (17 atoms, 18 k-points, bands at 8 k-points): 7.9 min on 32 vCPUs (AMD EPYC).", "Our DFT code, HSE06 single point (17 atoms, 18 k-points): 2.5 min on 32 vCPUs (AMD EPYC).", "Our DFT code, r²SCAN+rVV10 single point with independent-particle optics, 2 runs (17 atoms, 80 k-points): 89 s (1 k-point for the optics, 64 empty bands) and 33 min (137 empty bands) on 16 vCPUs (AMD EPYC).", "Together these used 15 vCPU-hours."]}}